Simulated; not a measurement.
{"formula": "MnSc2Se4", "space_group": "Fd-3m", "property": "surface energy and band edges", "of": {"face": "(1 1 0)", "terminations": ["half a plane of Se, with Sc at 0.10 Å beneath it as cut", "half a plane of Se, with MnScSe2 at 1.86 Å beneath it as cut"]}, "method": {"name": "r²SCAN on a slab", "program": "dft"}, "notes": ["Those differ slightly, which adds to the error of any difference between the runs, and can by itself fail a check.", "The cut leaves half of one plane on each side, and a face that ends in a whole plane can have very different values.", "The cut breaks 8.0 Sc–Se (2.71 Å) and 3.4 Mn–Se (2.53 Å) bonds per nm², for the two new faces together.", "The slab's two sides differ, so its energy and stress are their means, and any pair of numbers is in the order of the terminations.", "The slab is bare and stoichiometric. A learned potential (PET-OMat) chose its cut.", "The remaining notes are on the crystal's structure and ground state.", "r²SCAN can choose the wrong magnetic order, or give one to a crystal that really has none."], "caution": "Some of these results are doubtful; see the notes after them.", "structure": {"origin_choice": 2, "cell": {"a": 11.119}, "sites": [["Mn", "8a", 0.125, 0.125, 0.125], ["Sc", "16d", 0.5, 0.5, 0.5], ["Se", "32e", 0.2564, 0.2564, 0.2564]], "relaxed_in": "r²SCAN", "starting_structure": "a calculated one from the Materials Project", "slab": {"atoms": 84, "thickness_A": 23.6, "surface_cell": {"a": 7.86, "b": 11.12, "gamma": 90.0}}}, "values": {"mean_surface_energy_J_per_m2": null, "ionisation_energy_eV": null, "electron_affinity_eV": null}, "ground_state": {"method": "r²SCAN", "program": "dft", "energy_above_hull_meV_per_atom": 0, "magnetic_order": "antiferromagnetic"}, "notes_on_the_results": {"notes": ["As cut, the slab has an electric field inside, from a polar cut or from charge that passes between its sides, and it wasn't relaxed. Another termination of this face needn't have one. Such a field tilts a slab's levels, and makes its energy depend on its thickness. So its figures are unreliable, and none is given as a value.", "The remaining notes are on the crystal's structure and ground state.", "Without a U, the gap in r²SCAN of a compound with moments on an open d shell can be several times too narrow."], "on_the_method": {"known_error": "None applies, since it gives no value."}}, "run_times": {"this_property": ["The learned potential PET-OMat, first guess at the structure, which DFT may not use (28 atoms): 7 s on 4 vCPUs (AMD EPYC).", "The learned potential PET-OMat, screening and relaxations of candidate slabs, 4 runs: from 59 s (at most 96 atoms, 1 face) to 3.6 min (at most 138 atoms, 2 faces) on 16 vCPUs, summing to 8.8 min.", "r²SCAN single point, 21 runs (spin-polarised): from 26 s (28 atoms, 24 k-points) to 11 min (84 atoms, 35 k-points, cell with vacuum) on 16 vCPUs, summing to 60 min.", "r²SCAN single point, 2 runs (spin-polarised, cell with vacuum): 7.2 min (112 atoms, 28 k-points) and 8.3 min (84 atoms, 35 k-points) on 32 vCPUs (AMD EPYC).", "r²SCAN relaxation in a fixed cell, 8 runs (6 k-points, spin-polarised, cell with vacuum): from 2.4 min (56 atoms, 6 steps) to 13 min (112 atoms, 11 steps) on 16 vCPUs (AMD EPYC), summing to 43 min.", "r²SCAN single point with band energies, 5 runs (spin-polarised): from 14 s (28 atoms, 18 k-points, bands at 1 k-point) to 16 min (112 atoms, 6 k-points, bands at 17 k-points, cell with vacuum) on 16 vCPUs (AMD EPYC), summing to 44 min.", "HSE06 single point (28 atoms, 18 k-points, spin-polarised): 53 s on 32 vCPUs (AMD EPYC).", "HSE06 single point, 2 runs (56 atoms, spin-polarised, cell with vacuum): 45 min (2 k-points) and 96 min (6 k-points) on 32 vCPUs (AMD EPYC).", "r²SCAN single point (84 atoms, 6 k-points, spin-polarised, cell with vacuum): 28 min on 16 vCPUs (AMD EPYC).", "HSE06 single point, unfinished, 2 runs (56 atoms, 6 k-points, spin-polarised, cell with vacuum): 6.3 h each on 32 vCPUs (AMD EPYC).", "Together these used 533 vCPU-hours.", "These runs were for 6 cuts of its faces together."]}}